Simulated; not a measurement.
{"property": "capture of carriers at a defect's level", "host": "bixbyite Y₂O₃", "formula": "Y2O3", "space_group": "Ia-3", "defect": "Co on a site of Y", "symbol": "Co_Y", "level": "(+3/+2)", "lies_on": "site 2 of Y's 2 kinds (6 O at a mean 2.28 Å in the crystal)", "series": ["Capture at the levels of Co_Y in bixbyite Y₂O₃", "Capture at the (+3/+2) level of Co_Y in bixbyite Y₂O₃, alone and with a neighbouring defect", "Capture at the (+3/+2) level of defects on a site of Y in bixbyite Y₂O₃", "Capture at the (+3/+2) level of Co on a cation's site, in several hosts"], "method": "Every value is calculated by DFT, and not measured, in our plane-wave PAW DFT code. Each is under its method's name: the screened hybrid HSE06; DD-r²SCAN, which is r²SCAN with a share of 1/ε∞ = 0.267 of unscreened exact exchange; the middle-range hybrid HISS; or plain r²SCAN, whose gap is too narrow. The cell has 160 sites, on r²SCAN's lattice, with one mean-value k-point and smooth cutoffs centred on 510 eV (HSE06 and HISS) and 540 eV (DD-r²SCAN and r²SCAN). Each charge's start came from a search of many sites, shapes and spins in r²SCAN and HSE06. HSE06 relaxed those starts. To find two states that a downhill path joins, one charge's structure is then given the other charge and relaxed. Each method relaxed both states at those spins, and followed each along the line through the minima, with closed shells kept unpolarised. Lower electronic states were searched for at both minima's structures, and not at the other points. The points take a looser SCF tolerance than the default, which moved a test's energy by under 0.2 meV. Where the carrier leaves its orbital on the defect, the difference of the two curves is extended as a straight line. Levels have Kumagai and Oba's correction (Phys. Rev. B 89, 195205), and count from that method's own band edges. The ions beyond the cell are added, as a second vibration that a point charge displaces, to the relaxation energies, Huang–Rhys factors, light, barriers and cross-sections. Cross-sections follow Alkauskas, Yan and Van de Walle (Phys. Rev. B 90, 075202), on each method's anharmonic curves. All take HSE06's electron–phonon coupling with the bands within 26 meV of the edge, uncorrected for the cell's charge, and a point charge's Sommerfeld factor at HSE06's harmonic mean mass. That analysis is by our own code. There is no spin–orbit coupling, dispersion term, vibrational entropy or narrowing of the gap by vibrations.", "lab_check": {"result": "This kind missed most of the marks that were set before it was compared with measurements. Only its levels passed. The figures are HSE06's, mostly for Si, Ge and GaN, and no gate oxide or silicon nitride was checked.", "levels": "Passed in HSE06 and DD-r²SCAN, and missed in the other two. 55 of 57 were found, and missed by 0.13 eV on average (10% of the gap), and by up to 0.67. DD-r²SCAN's missed by 0.13, HISS's by 0.18 and r²SCAN's by 0.28. Differences within a host missed by 0.14 eV, which is 90% of their mean size, though those over 0.2 eV had the right sign in 93% of pairs. The only three in oxides (Ga₂O₃ and ZnO) were all about 0.4 eV too shallow (34 to 71% of their depth). HSE06's gaps of GaN and AlN are 8% too narrow, and the other hybrids' 5 to 16% too wide. Oxides' gaps may be further off.", "relaxation_energies": "Missed. 20 were too large by 0.17 eV on average (53% of the measured mean), as an offset and not a factor, and the other hybrids' were larger still. In GaN about 0.07 eV of that comes from how the measured ones are defined. Changes within a host were good to 28%, and those over 0.1 eV had the right sign in 96% of pairs. Ten phonon energies were 37% too low, largely as they leave out the ions beyond the cell.", "light": "Missed. All 16 energies were too low, by 0.45 eV on average (17%; DD-r²SCAN's missed by 12% and HISS's by 11%) and by up to 1.3 in ZnO, though changes over 0.2 eV within a host all had the right sign. Ten widths in GaN were within 11% on average, but their order was unreliable.", "cross_sections": "Missed badly. 30 of 44 got a value. The 16 that release under three times their relaxation energy were off by a median factor of 10, and by up to 10⁵. The other 14 were off by a median factor of about 6,000, and by up to 10¹⁰ or more, nearly all too low, as were all 7 at attractive centres.", "barriers": "Missed. The cross-sections' own had a value for only 11, which missed by 0.02 eV on average, or as much as their size. Of the 16 classical barriers on the curves, 8 were under 0.1 eV, and the rest were 0.12 to 2.3 eV. So a high barrier or a small cross-section here doesn't show that the real capture is slow."}, "known_error": "A random sample, of 69 levels of 25 defects, was repeated in HSE06 in a cell about twice as large, at one k-point. In gaps over 2 eV the levels moved by 0.3% of the gap on average, the relaxation energies by 1.5% of their mean and the barriers by 5% of theirs. In narrower gaps those were 1.3%, 7% and 27%, the last mostly in a few cases. Cross-sections typically moved under twofold, but at worst by over 10⁵ (in Ge). By the later, fuller set of those repeats, about one in nine distances between the minima, and one in seven Huang–Rhys factors, moved by 10% or more. Searching 26 crossings in all coordinates changed their barriers by about 20% of their mean, and lowered 5 by over 0.1 eV. In a small cell, VASP's HSE06 repeated 172 sums of the two relaxation energies to 0.3% of their mean in the wider gaps, and to 0.5% in the narrower. In one more it ended in another electronic state, and was 55% higher. A barrier that rests on an extended curve is rough. Searching 47 defects again, with three times the random moves, found a state that was over 0.1 eV lower at 5 of their 154 stable charges (3%), all in oxides.", "definitions": "Q is the mass-weighted distance along the straight line from the higher charge's minimum (x = 0) to the lower's (x = 1). A charge's relaxation energy is its energy at the other's structure above its own minimum. Its phonon energy is from the cell's curvature along Q about that minimum, and its Huang–Rhys factor counts the phonons in its relaxation. A barrier on the curves is the least classical energy at which the two states meet, with the carrier at its band's edge. Tunnelling or a crossing off the line can make a real activation energy far lower, and a repulsive centre's field adds to it. Marcus's is (released − λ)²/4λ, for the mean relaxation energy λ, where the two are within twofold. A capture is inverted if it releases more than the final charge's relaxation energy. Light's energies are vertical ones, between the level and that band's edge. They're given where they lie in the gap and both charges keep the carrier on the defect, and don't show that it glows. A width is at half height, for a Gaussian. It takes one vibration along the line for all those in the cell, and so is narrower than they would give wherever soft and stiff ones both take part. A cross-section is for direct capture by many phonons alone, into one final structure, and is the coefficient over √(3kT/m), with the density-of-states mass. It leaves out capture through excited or hydrogen-like states, other vibrations, Auger capture and light, so a real one can be far larger. The carrier is taken to be in its band, though many oxides trap holes by themselves. A host's atom between the sites, with an empty site beside it, has sometimes just swung aside by about 1 Å, with its bonds whole. A small v is a vacancy.", "notes_with_values_in_HSE06_unless_they_name_another_method": ["In this host HSE06 traps a hole with no defect, about 0.13 eV from its band's edge. So a defect binds one only by as much as its level is deeper than that.", "Some of these results are doubtful; see the notes after them."], "band_gap_eV": {"HSE06": 5.66, "DD-r²SCAN": 6.82, "HISS": 6.42, "r²SCAN": 4.67}, "level_above_valence_band_eV": {"HSE06": 0.29, "DD-r²SCAN": 1.04, "HISS": 0.83, "r²SCAN": -0.39}, "distance_between_the_minima_u½Å": {"HSE06": 2.84, "DD-r²SCAN": 2.89, "HISS": 2.9, "r²SCAN": 2.82}, "longest_move_of_an_atom_Å": {"HSE06": 0.23, "DD-r²SCAN": 0.2, "HISS": 0.18, "r²SCAN": 0.39}, "part_of_each_relaxation_energy_from_ions_beyond_the_cell_eV": 0.29, "states": [{"charge": 3, "net_spin_μB": 5, "structure_in_HSE06": "One Co lies 0.30 Å from a 6-fold site of Y, with 4 O at 1.81 to 1.83 Å.", "relaxation_is_a_rough_one_from_an_extended_curve_in": "HSE06 and r²SCAN", "relaxation_energy_eV": {"HSE06": 1.15, "DD-r²SCAN": 1.32, "HISS": 1.36, "r²SCAN": 0.7}, "phonon_energy_meV": {"HSE06": 31, "DD-r²SCAN": 32, "HISS": 33, "r²SCAN": 25}, "Huang_Rhys_factor": {"HSE06": 32.0, "DD-r²SCAN": 35.0, "HISS": 37.0, "r²SCAN": 20.0}}, {"charge": 2, "net_spin_μB": 6, "structure_in_HSE06": "One Co lies on a 6-fold site of Y, with 4 O at 1.83 to 1.85 Å.", "relaxation_energy_eV": {"DD-r²SCAN": 1.39, "HISS": 1.42, "r²SCAN": 0.81}, "phonon_energy_meV": {"HSE06": 33, "DD-r²SCAN": 34, "HISS": 34, "r²SCAN": 28}, "Huang_Rhys_factor": {"HSE06": 31.0, "DD-r²SCAN": 36.0, "HISS": 37.0, "r²SCAN": 22.0}}], "electron_capture": {"reaction": "Co_Y(+3) + e⁻ → Co_Y(+2)", "centre": "attractive", "energy_released_eV": {"HSE06": 5.37, "DD-r²SCAN": 5.78, "HISS": 5.59, "r²SCAN": 5.06}, "barrier_rests_on_an_extended_curve_in": "HSE06, DD-r²SCAN, HISS and r²SCAN", "barrier_on_the_curves_eV": {"HSE06": "over 2.5", "DD-r²SCAN": "over 2.5", "HISS": "over 2.5", "r²SCAN": "over 2.5"}, "Marcus's_barrier_eV": {"HSE06": "over 2.5", "DD-r²SCAN": "over 2.5", "HISS": "over 2.5", "r²SCAN": "over 2.5"}, "emitted_light_eV": {"HSE06": 4.19, "DD-r²SCAN": 4.39, "HISS": 4.17, "r²SCAN": 4.25}, "its_width_at_0_K_eV": {"DD-r²SCAN": 0.56, "HISS": 0.57, "r²SCAN": 0.4}, "no_cross_section": "No usable electron–phonon coupling was obtained."}, "hole_capture": {"reaction": "Co_Y(+2) + h⁺ → Co_Y(+3)", "centre": "repulsive", "energy_released_eV": {"HSE06": 0.29, "DD-r²SCAN": 1.04, "HISS": 0.83, "r²SCAN": -0.39}, "barrier_rests_on_an_extended_curve_in": "r²SCAN", "barrier_on_the_curves_eV": {"DD-r²SCAN": 0.02, "HISS": 0.06}, "Marcus's_barrier_eV": {"HSE06": 0.16, "DD-r²SCAN": 0.02, "HISS": 0.06, "r²SCAN": 0.43}, "absorbed_light_that_frees_the_carrier_eV": {"HSE06": 1.47, "DD-r²SCAN": 2.43, "HISS": 2.25, "r²SCAN": 0.42}, "no_cross_section": "No usable electron–phonon coupling was obtained."}, "agreement_between_methods": {"the_level_lies": {"in the gap's lower half": "HSE06, DD-r²SCAN and HISS", "outside the gap": "r²SCAN"}, "the_lower_barrier_on_the_curves_is": {"the hole's": "HSE06, DD-r²SCAN, HISS and r²SCAN"}, "the_electron's_capture_is": {"inverted": "HSE06, DD-r²SCAN, HISS and r²SCAN"}, "the_hole's_capture_is": {"not inverted": "HSE06, DD-r²SCAN, HISS and r²SCAN"}, "range_of_λ_among_the_hybrids_as_percent_of_its_mean": 18}, "atoms_in_HSE06": {"orbital_that_takes_the_carrier": "By Löwdin's projections at x = 0.5 and one k-point, which can make like atoms differ, it has 69% on O6 (mostly p) and 11% on O7 (mostly p), and 3% on the half of the atoms that is furthest from the defect.", "bonds_and_near_distances_that_change_most_Å_from_+3_to_+2": ["Y3–O6 2.360 → 2.191", "Y1–O6 2.333 → 2.180", "Y2–O9 2.249 → 2.371", "O3–Y4 2.748 → 2.633", "Y3–O8 2.206 → 2.318", "Y5–O7 2.390 → 2.303"], "columns": "atom | place at x = 0, in Å from the defect's middle | move to x = 1, in Å | moments at x = 0 and 1, in μB | Bader charges likewise", "nearest_atoms": ["Co1 | 0.00 0.00 0.00 | -0.03 0.02 -0.02 | 3.30 3.32 | 1.82 1.84", "O1 | 1.12 -0.98 1.02 | -0.01 0.01 0.01 | 0.39 0.36 | -1.25 -1.27", "O2 | 1.10 0.98 -1.06 | 0.07 -0.04 0.03 | 0.34 0.35 | -1.27 -1.27", "O3 | -0.95 -1.04 -1.15 | 0.06 -0.12 0.03 | 0.45 0.46 | -1.21 -1.21", "O4 | -0.94 1.06 1.15 | 0.04 -0.03 0.10 | 0.39 0.40 | -1.24 -1.25", "O5 | -1.72 -1.75 1.41 | -0.01 -0.01 0.01 | 0.77 0.77 | -0.91 -0.91", "O6 | -1.80 1.82 -1.51 | 0.14 -0.17 0.05 | -0.79 0.03 | -0.90 -1.45", "Y1 | 0.08 2.36 -2.77 | -0.09 -0.04 0.07 | 0.00 0.01 | 2.24 2.23", "Y2 | -2.66 2.68 0.38 | 0.05 -0.05 -0.14 | 0.01 0.01 | 2.23 2.23", "Y3 | -2.67 0.01 -2.74 | 0.04 0.09 0.08 | 0.00 0.01 | 2.24 2.24", "Y4 | 0.12 -3.05 -2.69 | -0.01 0.01 0.02 | 0.01 0.01 | 2.23 2.23", "O7 | -3.61 3.75 -1.28 | -0.06 0.07 -0.01 | -0.11 0.00 | -1.41 -1.48", "O8 | -3.62 -1.49 -4.05 | 0.01 0.01 0.01 | 0.00 0.00 | -1.48 -1.49", "O9 | -4.10 3.91 1.59 | 0.01 -0.01 -0.02 | 0.00 0.00 | -1.48 -1.49", "Y5 | -4.91 5.30 -0.02 | 0.00 -0.01 -0.01 | -0.01 0.00 | 2.24 2.24"]}, "curves_in_HSE06": {"columns": "x | Q in u½Å | the cell's energy in eV above its own minimum, of Co_Y(+3) | of Co_Y(+2). Brackets mark a point that the curve leaves out, as one charge's electrons are changing their state there or before it, and a dash one that wasn't obtained.", "points": ["-1.64 | -4.67 | 2.603 | (3.813)", "-1.21 | -3.43 | 1.402 | (2.541)", "-0.79 | -2.26 | 0.603 | (1.676)", "-0.39 | -1.11 | 0.145 | (1.150)", "0.00 | 0.00 | 0.000 | (0.885)", "0.25 | 0.71 | 0.058 | 0.574", "0.50 | 1.42 | 0.227 | 0.260", "0.75 | 2.13 | 0.492 | 0.066", "1.00 | 2.84 | (0.771) | 0.000", "1.37 | 3.88 | (0.917) | 0.144", "1.74 | 4.96 | – | 0.604", "2.13 | 6.06 | – | 1.403", "2.53 | 7.20 | – | 2.601"]}, "host_crystal": {"primitive_cell_Å": ["5.3045 5.3045 5.3045", "5.3045 -5.3045 -5.3045", "-5.3045 5.3045 -5.3045"], "supercell_matrix": [[-1, 1, 0], [0, -1, 1], [1, 2, 1]], "nearest_image_Å": 15, "means_over_directions_in_r²SCAN": {"optical_permittivity": 3.75, "static_permittivity": 12.8, "mean_longitudinal_optical_phonon_meV": 74}, "masses_of_one_band_and_valley_in_HSE06": {"electron": {"density_of_states": 0.52, "harmonic_mean": 0.52}, "hole": {"density_of_states": 2.9, "harmonic_mean": 2.5}}}, "notes_on_the_results": {"notes_with_values_in_HSE06_unless_they_name_another_method": ["The search for starts, in HSE06 or r²SCAN, met a state well under its own lowest Co_Y(+3), at this charge or another, in which the host had rearranged further or another defect had formed. That state wasn't taken as a start.", "Co_Y(+3) has opposed moments, and may be a broken-symmetry stand-in for its true spin state.", "The search for starts, in HSE06 or r²SCAN, met a state well under its own lowest Co_Y(+2), at this charge or another, in which the host had rearranged further or another defect had formed. That state wasn't taken as a start.", "In the search for starts Co_Y(+2) had another spin within 0.1 eV, so its spin is undecided.", "In r²SCAN the search's lowest Co_Y(+2) had a net spin of 2 μB, but that method's values here are at HSE06's spin.", "At the other charge's structure Co_Y(+2) has a lower electronic state than the one whose values are given: by 0.43 eV in DD-r²SCAN (net spin 6 μB) and 0.65 eV in HISS (net spin 6 μB).", "In HSE06, DD-r²SCAN, HISS and r²SCAN Co_Y(+2) changes its electronic state on the way to the conduction band, probably as its remaining hole hops to the carrier's atom. Its curve is extended from before that change.", "In HSE06 the curves leave out one or more points at or between the minima, from where the energy or slope breaks from their trend, so barriers beyond that are less sure.", "In r²SCAN the level lies outside the gap, so one of the two charges would give up its carrier to a band.", "With no defect, this host traps two holes in HSE06 as an O–O bond, and this level is little deeper than that, if at all. "]}, "run_times": ["HSE06 relaxation and search for lower electronic states in our DFT code, 3 runs (160 atoms): 43 to 50 s each on one H100.", "HSE06 in our DFT code: both charges' relaxations, the points of both curves, and the searches for lower electronic states (160 atoms): 423 s on one H100.", "HSE06 relaxation of the perfect supercell, and band edges in the primitive cell, in our DFT code (160 atoms): 20 s on one H200.", "HSE06 electron–phonon couplings with the band edges in our DFT code (160 atoms): 218 s on one H100.", "DD-r²SCAN in our DFT code: both charges' relaxations, the points of both curves, and the searches for lower electronic states (160 atoms): 536 s on one H100.", "DD-r²SCAN relaxation of the perfect supercell, and band edges in the primitive cell, in our DFT code (160 atoms): 20 s on one H200.", "HISS in our DFT code: both charges' relaxations, the points of both curves, and the searches for lower electronic states (160 atoms): 518 s on one H100.", "HISS relaxation of the perfect supercell, and band edges in the primitive cell, in our DFT code (160 atoms): 37 s on one H200.", "r²SCAN in our DFT code: both charges' relaxations, the points of both curves, and the searches for lower electronic states (160 atoms): 2,766 s on 32 vCPUs (AMD EPYC 9755).", "r²SCAN relaxation of the perfect supercell, and band edges in the primitive cell, in our DFT code (160 atoms): 18 s on 32 vCPUs (AMD EPYC)."]}